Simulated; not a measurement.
{"formula": "ZnAlSn2As4", "space_group": "I-42m", "property": "Bader charges", "method": {"name": "r²SCAN+rVV10, with Bader's analysis of the density", "program": "our DFT code", "known_error": "In our tests on over 100 crystals, our DFT code's and VASP's mean charges of an element differed by 0.01 e in the median, and by about 0.3 e at most, in perchlorates, where our DFT code's match a calculation with all the electrons."}, "notes": ["A Bader charge is not an oxidation state: in a salt it's usually smaller, and in an alloy it also counts how the atoms share the space.", "Our own script averages the atoms' charges, and gives any maximum of the density on a bond between two like atoms of a non-metal or metalloid to those atoms.", "Electrons between the atoms, as in an electride, count as an atom's unless the density has a maximum there.", "The values leave out spin–orbit coupling."], "values": {"mean_charges_e": {"Zn": 0.59, "Al": 2.04, "Sn": 0.75, "As": -1.03}, "mean_basin_volumes_Å3": {"Zn": 16.3, "Al": 7.9, "Sn": 26.0, "As": 32.7}}, "structure": {"cell": {"a": 5.948, "c": 11.697}, "sites": [["Zn", "2a", 0, 0, 0], ["Al", "2b", 0, 0, 0.5], ["Sn", "4d", 0, 0.5, 0.25], ["As", "8i", 0.2496, 0.2496, 0.3893]], "relaxed_in": "r²SCAN+rVV10", "starting_structure": "a calculated one from the Alexandria database"}, "ground_state": {"method": "r²SCAN+rVV10", "program": "our DFT code", "energy_above_hull_meV_per_atom": 90, "magnetic_order": "none"}, "notes_on_the_results": {"notes": ["The remaining notes are on the crystal's structure and ground state.", "The crystal's relaxation began in space group Fmm2 with 8 atoms in the primitive cell, and ended within 0.03 Å of the higher symmetry of space group I-42m."]}, "run_times": {"this_property": ["Our DFT code, r²SCAN+rVV10 single point with Bader charges (8 atoms, 432 k-points): 19 s on 16 vCPUs (AMD EPYC)."]}}